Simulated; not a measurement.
{"series": "The ions of MoCp(NH2)ₙ, in the gas", "what_changes": "the number of NH2 ligands, n", "about": "These values are gathered from the members' own records, and the series may have further members that aren't given here. A pair of members is compared in the methods that have both. The methods disagree on it if two put it in opposite orders, each by more than any stated margin, and it's otherwise too close to tell if one is within that margin. Signs are counted likewise. A percentage is null where the mean size is within the margin. Agreement between methods doesn't show that they're right.", "quantities": [{"quantity": "the vertical ionisation energy, in eV", "methods_and_checks": ["Single points in PySCF, in a triple-zeta basis with diffuse functions (quadruple zeta for CCSD(T)), on ωB97X-D3(BJ) structures, with a shared spin–orbit shift and, unless the value is vertical, zero-point energy. A member may never have been made. The check that follows covers only the members that are marked as within it. On 24 measured vertical ionisation energies of transition metals' compounds (d⁰ and d¹⁰ halides and oxides, metallocenes and two carbonyls), ωB97M-V is off by a mean of 0.22 eV (2.3%), which passes the limit of 5% that was set beforehand, as do its trends."], "members": [{"member": "MoCp", "note": "It's within the check.", "ωB97M-V": 6.14, "PBE0-D3(BJ)": 6.13, "r²SCAN-D4": 6.2, "B2GP-PLYP-D3(BJ)": 6.09, "CCSD(T)": 6.18}, {"member": "MoCp(NH2)", "ωB97M-V": 6.2, "PBE0-D3(BJ)": 6.08, "r²SCAN-D4": 6.07, "B2GP-PLYP-D3(BJ)": 6.19, "CCSD(T)": 6.22}, {"member": "MoCp(NH2)2", "note": "In the reference determinant of CCSD(T), MoCp(NH2)2⁺ at the neutral's structure is a mixture of spins (⟨S²⟩ is 2.27, against 2.00 for a pure triplet), which makes CCSD(T) and B2GP-PLYP-D3(BJ) less sure. The doublet of MoCp(NH2)2 lies too close to its quartet to be sure of its spin. Its own record has more doubts.", "ωB97M-V": 6.34, "PBE0-D3(BJ)": 6.22, "r²SCAN-D4": 6.1, "B2GP-PLYP-D3(BJ)": 6.27, "CCSD(T)": 6.16}], "agreement": {"margin": 0.05, "all methods": {"on_each_member's_sign": {"agree": 3, "disagree": 0}, "on_each_pair's_order": {"agree": 0, "disagree": 3}}, "PBE0-D3(BJ) against ωB97M-V": {"on_each_member's_sign": {"agree": 3, "disagree": 0}, "on_each_pair's_order": {"agree": 2, "disagree": 0, "too_close_to_tell": 1}, "mean_difference": -0.0833, "mean_absolute_difference_as_percent_of_the_mean_size": 1.3, "mean_absolute_difference_in_changes_between_members_as_percent_of_their_mean_size": 55.0}, "r²SCAN-D4 against ωB97M-V": {"on_each_member's_sign": {"agree": 3, "disagree": 0}, "on_each_pair's_order": {"agree": 0, "disagree": 2, "too_close_to_tell": 1}, "mean_difference": -0.103, "mean_absolute_difference_as_percent_of_the_mean_size": 2.3, "mean_absolute_difference_in_changes_between_members_as_percent_of_their_mean_size": 150.0}, "B2GP-PLYP-D3(BJ) against ωB97M-V": {"on_each_member's_sign": {"agree": 3, "disagree": 0}, "on_each_pair's_order": {"agree": 3, "disagree": 0}, "mean_difference": -0.0433, "mean_absolute_difference_as_percent_of_the_mean_size": 0.7, "mean_absolute_difference_in_changes_between_members_as_percent_of_their_mean_size": 30.0}, "CCSD(T) against ωB97M-V": {"on_each_member's_sign": {"agree": 3, "disagree": 0}, "on_each_pair's_order": {"agree": 0, "disagree": 1, "too_close_to_tell": 2}, "mean_difference": -0.04, "mean_absolute_difference_as_percent_of_the_mean_size": 1.3, "mean_absolute_difference_in_changes_between_members_as_percent_of_their_mean_size": 110.0}}}, {"quantity": "the adiabatic ionisation energy, in eV", "methods_and_checks": ["Single points in PySCF, in a triple-zeta basis with diffuse functions (quadruple zeta for CCSD(T)), on ωB97X-D3(BJ) structures, with a shared spin–orbit shift and, unless the value is vertical, zero-point energy. A member may never have been made. Each ion has the lowest form that any start reached. Other isomers weren't searched for, and may lie lower. The check that follows covers only the members that are marked as within it. On 23 measured adiabatic ionisation energies of transition metals' compounds (small oxides, carbonyls, Cp compounds and three monofluorides), ωB97M-V is off by a mean of 0.22 eV (2.9%), which passes the limit of 5% that was set beforehand, as do its trends."], "members": [{"member": "MoCp", "note": "It's within the check.", "ωB97M-V": 5.75, "PBE0-D3(BJ)": 5.79, "r²SCAN-D4": 5.93, "B2GP-PLYP-D3(BJ)": 5.63, "CCSD(T)": 5.77}, {"member": "MoCp(NH2)", "ωB97M-V": 6.0, "PBE0-D3(BJ)": 5.91, "r²SCAN-D4": 5.91, "B2GP-PLYP-D3(BJ)": 6.02, "CCSD(T)": 6.05}, {"member": "MoCp(NH2)2", "note": "The doublet of MoCp(NH2)2 lies too close to its quartet to be sure of its spin. Its own record has more doubts.", "ωB97M-V": 5.99, "PBE0-D3(BJ)": 5.88, "r²SCAN-D4": 5.81, "B2GP-PLYP-D3(BJ)": 5.79, "CCSD(T)": 5.89}], "agreement": {"margin": 0.05, "all methods": {"on_each_member's_sign": {"agree": 3, "disagree": 0}, "on_each_pair's_order": {"agree": 0, "disagree": 1, "too_close_to_tell": 2}}, "PBE0-D3(BJ) against ωB97M-V": {"on_each_member's_sign": {"agree": 3, "disagree": 0}, "on_each_pair's_order": {"agree": 2, "disagree": 0, "too_close_to_tell": 1}, "mean_difference": -0.0533, "mean_absolute_difference_as_percent_of_the_mean_size": 1.4, "mean_absolute_difference_in_changes_between_members_as_percent_of_their_mean_size": 60.0}, "r²SCAN-D4 against ωB97M-V": {"on_each_member's_sign": {"agree": 3, "disagree": 0}, "on_each_pair's_order": {"agree": 0, "disagree": 1, "too_close_to_tell": 2}, "mean_difference": -0.03, "mean_absolute_difference_as_percent_of_the_mean_size": 2.5, "mean_absolute_difference_in_changes_between_members_as_percent_of_their_mean_size": 144.0}, "B2GP-PLYP-D3(BJ) against ωB97M-V": {"on_each_member's_sign": {"agree": 3, "disagree": 0}, "on_each_pair's_order": {"agree": 2, "disagree": 0, "too_close_to_tell": 1}, "mean_difference": -0.1, "mean_absolute_difference_as_percent_of_the_mean_size": 1.9, "mean_absolute_difference_in_changes_between_members_as_percent_of_their_mean_size": 88.0}, "CCSD(T) against ωB97M-V": {"on_each_member's_sign": {"agree": 3, "disagree": 0}, "on_each_pair's_order": {"agree": 2, "disagree": 0, "too_close_to_tell": 1}, "mean_difference": -0.01, "mean_absolute_difference_as_percent_of_the_mean_size": 1.0, "mean_absolute_difference_in_changes_between_members_as_percent_of_their_mean_size": 60.0}}}, {"quantity": "the adiabatic electron affinity, in eV", "methods_and_checks": ["Single points in PySCF, in a triple-zeta basis with diffuse functions (quadruple zeta for CCSD(T)), on ωB97X-D3(BJ) structures, with a shared spin–orbit shift and, unless the value is vertical, zero-point energy. A member may never have been made. Each ion has the lowest form that any start reached. Other isomers weren't searched for, and may lie lower. The check that follows covers only the members that are marked as within it. On 36 measured adiabatic electron affinities of transition metals' compounds (mostly oxides and carbonyls, with only two halides), ωB97M-V is off by a mean of 0.20 eV (9.8%), which passes the limit of 12% that was set beforehand, as do its trends."], "members": [{"member": "MoCp", "note": "It's within the check.", "ωB97M-V": 0.94, "PBE0-D3(BJ)": 0.97, "r²SCAN-D4": 1.06, "B2GP-PLYP-D3(BJ)": 0.95, "CCSD(T)": 1.12}, {"member": "MoCp(NH2)", "note": "In the reference determinant of CCSD(T), MoCp(NH2)⁻ is a mixture of spins (⟨S²⟩ is 0.99, against 0.75 for a pure doublet), which makes CCSD(T) and B2GP-PLYP-D3(BJ) less sure. In B2GP-PLYP-D3(BJ), MoCp(NH2)⁻ slid away from the electronic state that it started in.", "ωB97M-V": 0.37, "PBE0-D3(BJ)": 0.26, "r²SCAN-D4": 0.34, "B2GP-PLYP-D3(BJ)": 0.12, "CCSD(T)": 0.54}, {"member": "MoCp(NH2)2", "note": "The doublet of MoCp(NH2)2 lies too close to its quartet to be sure of its spin. Its own record has more doubts.", "ωB97M-V": 0.47, "PBE0-D3(BJ)": 0.31, "r²SCAN-D4": 0.32, "B2GP-PLYP-D3(BJ)": 0.48, "CCSD(T)": 0.55}], "agreement": {"margin": 0.05, "all methods": {"on_each_member's_sign": {"agree": 3, "disagree": 0}, "on_each_pair's_order": {"agree": 2, "disagree": 0, "too_close_to_tell": 1}}, "PBE0-D3(BJ) against ωB97M-V": {"on_each_member's_sign": {"agree": 3, "disagree": 0}, "on_each_pair's_order": {"agree": 2, "disagree": 0, "too_close_to_tell": 1}, "mean_difference": -0.08, "mean_absolute_difference_as_percent_of_the_mean_size": 16.9, "mean_absolute_difference_in_changes_between_members_as_percent_of_their_mean_size": 33.3}, "r²SCAN-D4 against ωB97M-V": {"on_each_member's_sign": {"agree": 3, "disagree": 0}, "on_each_pair's_order": {"agree": 2, "disagree": 0, "too_close_to_tell": 1}, "mean_difference": -0.02, "mean_absolute_difference_as_percent_of_the_mean_size": 16.9, "mean_absolute_difference_in_changes_between_members_as_percent_of_their_mean_size": 47.4}, "B2GP-PLYP-D3(BJ) against ωB97M-V": {"on_each_member's_sign": {"agree": 3, "disagree": 0}, "on_each_pair's_order": {"agree": 3, "disagree": 0}, "mean_difference": -0.0767, "mean_absolute_difference_as_percent_of_the_mean_size": 15.2, "mean_absolute_difference_in_changes_between_members_as_percent_of_their_mean_size": 45.6}, "CCSD(T) against ωB97M-V": {"on_each_member's_sign": {"agree": 3, "disagree": 0}, "on_each_pair's_order": {"agree": 2, "disagree": 0, "too_close_to_tell": 1}, "mean_difference": 0.143, "mean_absolute_difference_as_percent_of_the_mean_size": 24.2, "mean_absolute_difference_in_changes_between_members_as_percent_of_their_mean_size": 17.5}}}, {"quantity": "the peak of the total cross section for ionisation by electrons, in Å²", "methods_and_checks": ["The binary-encounter-Bethe (BEB) model, on PySCF's Hartree–Fock orbitals with its threshold moved to DFT's ionisation energy, or on G₀W₀'s levels from ωB97X-D3(BJ). Both have core potentials beyond Ne. On 1 measured peak cross section of a transition metal's compound, BEB on Hartree–Fock's levels is off by 0.30 Å² (2.0%), but that is too few to judge."], "members": [{"member": "MoCp", "BEB on Hartree–Fock's levels": 16.8, "BEB on G₀W₀'s levels": 20.1}, {"member": "MoCp(NH2)", "BEB on Hartree–Fock's levels": 19.4, "BEB on G₀W₀'s levels": 22.9}, {"member": "MoCp(NH2)2", "note": "The doublet of MoCp(NH2)2 lies too close to its quartet to be sure of its spin. ", "BEB on Hartree–Fock's levels": 21.1, "BEB on G₀W₀'s levels": 25.1}], "agreement": {"BEB on G₀W₀'s levels against BEB on Hartree–Fock's levels": {"on_each_member's_sign": {"agree": 3, "disagree": 0}, "on_each_pair's_order": {"agree": 3, "disagree": 0}, "mean_difference": 3.6, "mean_absolute_difference_as_percent_of_the_mean_size": 18.8, "mean_absolute_difference_in_changes_between_members_as_percent_of_their_mean_size": 16.3}}}, {"quantity": "the mean static electronic polarisability, in Å³", "methods_and_checks": ["ωB97M-V without its VV10 term, in PySCF, with all electrons in x2c-TZVPPall and diffuse functions. The polarisability is the electronic part alone, from the dipole in small static fields. The check that follows covers only the members that are marked as within it. On 16 measured polarisabilities (of hydrides, halides, three metallocenes and OsO4), ωB97M-V is off by a mean of 0.31 Å³ (3.6%), which passes the limit of 6% that was set beforehand, as do its trends."], "members": [{"member": "MoCp", "note": "It has no value, since the dipole didn't change linearly with the field."}, {"member": "MoCp(NH2)", "ωB97M-V": 15.4}, {"member": "MoCp(NH2)2", "note": "The doublet of MoCp(NH2)2 lies too close to its quartet to be sure of its spin. ", "ωB97M-V": 17.1}]}]}